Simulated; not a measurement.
{"material": "AuGa₂ on β-Ga₂O₃(001)", "family": "contacts to zinc oxide and gallium oxide", "design": {"semiconductor": "beta-Ga2O3", "face": "(001)", "contact": "AuGa2"}, "name": "AuGa₂ on β-Ga₂O₃(001)", "semiconductor": "beta-Ga2O3", "semiconductor_face": "(001)", "contact": "AuGa2", "contact_structure": "fluorite type", "contact_space_group": "Fm-3m", "spin": "none, so any magnetic order is left out", "terminating_element": null, "segregated_element": null, "method": "Periodic cells of alternating semiconductor and contact, each with two interfaces and its own orientation of the contact, which takes the strain. The learned potential PET-MAD chose each cell's endings and arrangement. The DFT code then relaxed all but the semiconductor's middle in r²SCAN (PAW, 480 eV). That build's own runs of the bulk crystals set its energies and levels against tables of the crystals' lattices, energies of formation and HSE06 band edges. Those tables and the comparison with measurements were made beforehand, with older builds of the DFT code. The potential searched cell 1 twice, on slabs with 6 and with 12 Å of the contact, and the first structure was kept unless the second was over 0.02 J/m² lower by that potential. A barrier joins r²SCAN's Fermi level to the bulk's HSE06 band edges through the electrostatic potential in that middle. It and the interface energy are means of the cell's two interfaces. The interface energy is against the bulk semiconductor and the strained contact, whose strain energy is the learned potential's, at the chemical potentials given, which are in the middle of any range that is left free, and against the pure element for any added atoms. That with no reservoir has each cell at the potentials that favour it least, of those that the two crystals allow. A relaxation has settled once its forces are under 0.12 eV/Å and the next step promises under 0.03 eV, or once they are under 0.35 eV/Å and two steps have gained under 0.03 eV.", "check_against_measurements": {"summary": "This method failed its comparison with measurements on such contacts. Against published electron barriers of 28 contacts on ZnO and β-Ga₂O₃, it was 0.57 eV off (root mean square), and 0.28 eV too low on average. The difference between two contacts was 0.75 eV off, which is worse than the 0.25 eV of predicting none, as it makes barriers vary with the metal far more than measured ones do. Compounds and interface energies are unchecked. That comparison came before the search was made to favour stoichiometric faces, and a rerun of most of its cases was still worse than predicting none. The calculated gaps of ZnO and β-Ga₂O₃ are only 2.50 and 4.19 eV, against a measured 3.35 (as quoted in Allen's thesis, University of Canterbury, 2008) and 4.88 (as quoted by Mock et al., Physical Review B 96, 245205, 2017), so hole barriers are probably too low. So these values are this method's, and aren't known to be a real contact's.", "properties": {}}, "notes": ["every interface is clean and at 0 K; the search lets the outer 3 to 4 Å of each crystal mix, which for a reactive metal can take up most or all of the contact, as that may be only 11 Å thick", "the search is short and can miss the lowest arrangement, and the barriers have no image lowering or band bending", "the k-mesh is shifted to leave out the zone's centre, so states at a band's very edge aren't sampled; a negative barrier means that the Fermi level lies in the band, and its size is rough", "in choosing the cells, any more or less O than a stoichiometric face has was priced at whichever end of the semiconductor's range of chemical potentials favours it least"], "caution": "Some of these results are doubtful; see the notes after them.", "electron_barrier_eV": 1.0, "hole_barrier_eV": 3.18, "hse06_band_gap_eV": 4.19, "interface_energy_J_per_m2": 1.09, "interface_energy_with_no_reservoir_J_per_m2": 1.18, "values_are": "means over the cells", "cells_without_a_result": 0, "barrier_standard_error_eV": 0.16, "barrier_standard_error_is": "from the 0.27 eV by which such a contact's cells usually scatter", "chemical_potentials_against_the_elements_eV": {"Ga": -0.17, "O": -3.37, "Au": -0.34}, "cells": [{"contact_face": "(100)", "contact_strains_percent": [0.5, -0.4], "area_angstrom2": 74.5, "formula": "Au16Ga104O96", "electron_barrier_eV": 1.17, "hole_barrier_eV": 3.02, "interface_energy_J_per_m2": 1.09, "k_mesh": [4, 2, 1], "largest_force_eV_per_angstrom": 0.109, "relaxation_settled": true, "thickest_mixed_layer_angstrom": 0.0, "contact_atoms": 56, "contact_atoms_over_3.6_angstrom_from_the_semiconductors": 40, "structure_from_the_learned_potential": {"lattice_angstrom": [[-6.077, 0.0, 0.0], [0.0, -12.256, 0.0], [-1.516, -3.755, 37.038]], "species": ["Ga", "Ga", "Ga", "Ga", "Ga", "Ga", "Ga", "Ga", "Au", "Au", "Au", "Au", "Ga", "Ga", "Ga", "Ga", "Ga", "Ga", "Ga", "Ga", "O", "O", "O", "O", "Ga", "Ga", "Ga", "Ga", "O", "O", "O", "O", "Ga", "Ga", "Ga", "Ga", "O", "O", "O", "O", "O", "O", "O", "O", "Ga", "Ga", "Ga", "Ga", "O", "O", "O", "O", "Ga", "Ga", "Ga", "Ga", "O", "O", "O", "O", "O", "O", "O", "O", "Ga", "Ga", "Ga", "Ga", "O", "O", "O", "O", "Ga", "Ga", "Ga", "Ga", "O", "O", "O", "O", "O", "O", "O", "O", "Ga", "Ga", "Ga", "Ga", "O", "O", "O", "O", "Ga", "Ga", "Ga", "Ga", "O", "O", "O", "O", "O", "O", "O", "O", "Ga", "Ga", "Ga", "Ga", "O", "O", "O", "O", "Ga", "Ga", "Ga", "Ga", "O", "O", "O", "O", "O", "O", "O", "O", "Ga", "Ga", "Ga", "Ga", "O", "O", "O", "O", "Ga", "Ga", "Ga", "Ga", "O", "O", "O", "O", "O", "O", "O", "O", "Ga", "Ga", "Ga", "Ga", "O", "O", "O", "O", "Ga", "Ga", "Ga", "Ga", "O", "O", "O", "O", "O", "O", "O", "O", "Ga", "Ga", "Ga", "Ga", "O", "O", "O", "O", "Ga", "Ga", "Ga", "Ga", "O", "O", "O", "O", "Ga", "Ga", "Ga", "Ga", "Ga", "Ga", "Ga", "Ga", "Au", "Au", "Au", "Au", "Ga", "Ga", "Ga", "Ga", "Ga", "Ga", "Ga", "Ga", "Au", "Au", "Au", "Au", "Ga", "Ga", "Ga", "Ga", "Ga", "Ga", "Ga", "Ga", "Au", "Au", "Au", "Au"], "cartesian_positions_angstrom": [[-3.82, -11.757, -15.595], [-0.759, -5.625, -15.596], [-3.861, -8.7, -15.472], [-0.716, -2.574, -15.47], [-3.774, -5.587, -15.452], [-0.801, -11.712, -15.451], [-3.746, -2.589, -15.415], [-0.833, -8.719, -15.416], [-5.354, -7.079, -14.015], [-5.302, -0.952, -14.009], [-2.2, -4.173, -13.911], [-2.383, -10.3, -13.914], [-1.267, -8.253, -12.612], [-3.319, -2.119, -12.61], [-0.493, -2.645, -12.572], [-4.103, -8.776, -12.574], [-3.099, -6.247, -12.524], [-1.478, -0.111, -12.524], [-4.3, -11.506, -12.454], [-0.284, -5.386, -12.454], [-0.132, -5.903, -10.698], [-4.432, -12.032, -10.698], [-1.393, -12.078, -10.698], [-3.171, -5.952, -10.697], [-1.395, -8.875, -10.2], [-3.162, -2.746, -10.199], [-0.11, -2.785, -10.126], [-4.449, -8.914, -10.123], [-1.656, -3.759, -9.808], [-2.904, -9.887, -9.809], [-5.978, -9.892, -9.797], [-4.658, -3.763, -9.801], [-5.989, -11.785, -9.497], [-4.65, -5.656, -9.498], [-2.934, -11.789, -9.485], [-1.628, -5.661, -9.484], [-6.057, -1.423, -8.856], [-4.579, -7.55, -8.855], [-1.531, -7.548, -8.854], [-3.03, -1.42, -8.854], [-4.529, -11.638, -8.101], [-0.03, -5.51, -8.1], [-3.075, -5.515, -8.099], [-1.485, -11.643, -8.098], [-0.024, -7.402, -7.414], [-4.536, -1.274, -7.414], [-3.058, -7.404, -7.41], [-1.503, -1.275, -7.41], [-1.503, -3.182, -7.101], [-3.056, -9.31, -7.1], [-4.544, -3.179, -7.094], [-0.014, -9.307, -7.091], [-1.534, -10.298, -6.794], [-3.025, -4.17, -6.795], [-4.574, -10.303, -6.789], [-6.061, -4.174, -6.789], [-4.576, -7.042, -6.268], [-3.022, -0.912, -6.266], [-1.537, -7.039, -6.266], [0.016, -0.914, -6.268], [-4.56, -10.78, -5.026], [-3.036, -4.647, -5.03], [-1.522, -10.776, -5.029], [0.002, -4.651, -5.026], [-4.557, -7.505, -4.484], [-3.038, -1.377, -4.484], [-1.519, -7.505, -4.484], [0.0, -1.377, -4.484], [-4.557, -2.371, -4.196], [-3.038, -8.498, -4.196], [-1.519, -2.371, -4.196], [0.0, -8.498, -4.196], [-4.557, -4.28, -3.866], [-3.038, -10.408, -3.866], [-1.519, -4.28, -3.866], [0.0, -10.408, -3.866], [-4.557, -6.171, -3.178], [-3.038, -0.043, -3.178], [-1.519, -6.171, -3.178], [0.0, -0.043, -3.178], [-4.557, -10.242, -2.462], [-3.038, -4.115, -2.462], [-1.519, -10.242, -2.462], [0.0, -4.115, -2.462], [-4.557, -12.133, -1.775], [-3.038, -6.005, -1.775], [-1.519, -12.133, -1.775], [0.0, -6.005, -1.775], [-4.557, -1.787, -1.445], [-3.038, -7.915, -1.445], [-1.519, -1.787, -1.445], [0.0, -7.915, -1.445], [-4.557, -8.908, -1.156], [-3.038, -2.78, -1.156], [-1.519, -8.908, -1.156], [0.0, -2.78, -1.156], [-4.557, -5.652, -0.616], [-3.038, -11.78, -0.616], [-1.519, -5.652, -0.616], [0.0, -11.78, -0.616], [-4.557, -9.376, 0.616], [-3.038, -3.248, 0.616], [-1.519, -9.376, 0.616], [0.0, -3.248, 0.616], [-4.557, -6.119, 1.156], [-3.038, -12.247, 1.156], [-1.519, -6.119, 1.156], [0.0, -12.247, 1.156], [-4.557, -0.985, 1.445], [-3.038, -7.113, 1.445], [-1.519, -0.985, 1.445], [0.0, -7.113, 1.445], [-4.557, -2.894, 1.775], [-3.038, -9.022, 1.775], [-1.519, -2.894, 1.775], [0.0, -9.022, 1.775], [-4.557, -4.785, 2.462], [-3.038, -10.913, 2.462], [-1.519, -4.785, 2.462], [0.0, -10.913, 2.462], [-4.557, -8.857, 3.178], [-3.038, -2.729, 3.178], [-1.519, -8.857, 3.178], [0.0, -2.729, 3.178], [-4.557, -10.747, 3.866], [-3.038, -4.619, 3.866], [-1.519, -10.747, 3.866], [0.0, -4.619, 3.866], [-4.557, -0.401, 4.196], [-3.038, -6.529, 4.196], [-1.519, -0.401, 4.196], [0.0, -6.529, 4.196], [-4.557, -7.522, 4.484], [-3.038, -1.394, 4.484], [-1.519, -7.522, 4.484], [0.0, -1.394, 4.484], [-4.554, -4.251, 5.03], [-3.041, -10.379, 5.03], [-1.516, -4.246, 5.026], [-0.002, -10.375, 5.026], [-4.54, -7.987, 6.266], [-3.055, -1.858, 6.266], [-1.501, -7.984, 6.269], [-0.017, -1.856, 6.269], [-0.014, -10.853, 6.789], [-1.502, -4.725, 6.789], [-3.05, -10.858, 6.795], [-4.542, -4.729, 6.794], [-1.531, -11.849, 7.092], [-6.062, -5.72, 7.092], [-4.572, -11.847, 7.098], [-3.02, -5.718, 7.099], [-3.02, -7.624, 7.409], [-4.575, -1.497, 7.41], [-6.053, -7.625, 7.413], [-1.542, -1.498, 7.414], [-3.002, -9.512, 8.098], [-4.593, -3.384, 8.098], [-6.048, -9.516, 8.099], [-1.547, -3.39, 8.1], [-4.548, -7.48, 8.852], [-3.049, -1.351, 8.854], [-1.499, -7.476, 8.856], [-0.02, -1.349, 8.856], [-4.452, -9.367, 9.484], [-3.144, -3.239, 9.483], [-0.089, -3.242, 9.499], [-1.429, -9.37, 9.498], [-0.097, -5.136, 9.799], [-1.42, -11.264, 9.799], [-3.171, -5.14, 9.805], [-4.424, -11.268, 9.805], [-5.968, 0.016, 10.124], [-1.625, -6.112, 10.124], [-4.678, -6.152, 10.195], [-2.917, -0.023, 10.195], [-4.685, -2.95, 10.698], [-1.647, -2.996, 10.697], [-2.91, -9.078, 10.697], [-5.948, -9.122, 10.698], [-1.806, -3.506, 12.455], [-5.804, -9.641, 12.455], [-4.605, -2.648, 12.521], [-2.986, -8.784, 12.522], [-5.602, -0.125, 12.57], [-2.003, -6.252, 12.569], [-4.83, -6.779, 12.602], [-2.766, -0.637, 12.604], [-3.71, -4.734, 13.911], [-3.898, -10.857, 13.914], [-0.733, -7.943, 14.013], [-0.794, -1.812, 14.015], [-2.344, -0.17, 15.419], [-5.262, -6.302, 15.422], [-5.286, -3.308, 15.443], [-2.318, -9.434, 15.448], [-2.223, -6.32, 15.473], [-5.38, -0.193, 15.475], [-2.278, -3.269, 15.594], [-5.326, -9.394, 15.597], [-3.755, -7.829, 16.982], [-0.695, -4.815, 17.005], [-3.846, -1.704, 16.979], [-0.83, -10.944, 17.006], [-5.26, -6.322, 18.519], [-5.317, -3.256, 18.536], [-2.286, -3.26, 18.504], [-2.344, -0.195, 18.519], [-5.365, -0.196, 18.517], [-5.319, -9.386, 18.505], [-2.286, -9.384, 18.535], [-2.239, -6.32, 18.52], [-0.699, -7.823, 20.035], [-3.758, -4.815, 20.059], [-0.831, -1.697, 20.034], [-3.847, -10.944, 20.055]]}, "structure_relaxed_in_r2scan": {"lattice_angstrom": [[-6.077, 0.0, 0.0], [0.0, -12.256, 0.0], [-1.516, -3.753, 36.945]], "species": ["Ga", "Ga", "Ga", "Ga", "Ga", "Ga", "Ga", "Ga", "Au", "Au", "Au", "Au", "Ga", "Ga", "Ga", "Ga", "Ga", "Ga", "Ga", "Ga", "O", "O", "O", "O", "Ga", "Ga", "Ga", "Ga", "O", "O", "O", "O", "Ga", "Ga", "Ga", "Ga", "O", "O", "O", "O", "O", "O", "O", "O", "Ga", "Ga", "Ga", "Ga", "O", "O", "O", "O", "Ga", "Ga", "Ga", "Ga", "O", "O", "O", "O", "O", "O", "O", "O", "Ga", "Ga", "Ga", "Ga", "O", "O", "O", "O", "Ga", "Ga", "Ga", "Ga", "O", "O", "O", "O", "O", "O", "O", "O", "Ga", "Ga", "Ga", "Ga", "O", "O", "O", "O", "Ga", "Ga", "Ga", "Ga", "O", "O", "O", "O", "O", "O", "O", "O", "Ga", "Ga", "Ga", "Ga", "O", "O", "O", "O", "Ga", "Ga", "Ga", "Ga", "O", "O", "O", "O", "O", "O", "O", "O", "Ga", "Ga", "Ga", "Ga", "O", "O", "O", "O", "Ga", "Ga", "Ga", "Ga", "O", "O", "O", "O", "O", "O", "O", "O", "Ga", "Ga", "Ga", "Ga", "O", "O", "O", "O", "Ga", "Ga", "Ga", "Ga", "O", "O", "O", "O", "O", "O", "O", "O", "Ga", "Ga", "Ga", "Ga", "O", "O", "O", "O", "Ga", "Ga", "Ga", "Ga", "O", "O", "O", "O", "Ga", "Ga", "Ga", "Ga", "Ga", "Ga", "Ga", "Ga", "Au", "Au", "Au", "Au", "Ga", "Ga", "Ga", "Ga", "Ga", "Ga", "Ga", "Ga", "Au", "Au", "Au", "Au", "Ga", "Ga", "Ga", "Ga", "Ga", "Ga", "Ga", "Ga", "Au", "Au", "Au", "Au"], "cartesian_positions_angstrom": [[-3.818, -11.776, -15.624], [-0.752, -5.648, -15.625], [-3.874, -8.703, -15.443], [-0.695, -2.574, -15.442], [-3.777, -5.594, -15.406], [-0.791, -11.721, -15.406], [-3.707, -2.591, -15.364], [-0.863, -8.718, -15.366], [-5.377, -7.074, -13.995], [-5.267, -0.945, -13.993], [-2.167, -4.205, -13.904], [-2.402, -10.332, -13.906], [-1.267, -8.237, -12.596], [-3.3, -2.104, -12.595], [-0.497, -2.614, -12.574], [-4.077, -8.744, -12.574], [-3.076, -6.276, -12.514], [-1.491, -0.143, -12.516], [-4.323, -11.452, -12.44], [-0.253, -5.331, -12.441], [-0.133, -5.902, -10.693], [-4.43, -12.03, -10.693], [-1.398, -12.07, -10.691], [-3.166, -5.942, -10.691], [-1.389, -8.867, -10.201], [-3.174, -2.739, -10.201], [-0.117, -2.78, -10.134], [-4.446, -8.908, -10.134], [-1.662, -3.751, -9.8], [-2.901, -9.879, -9.8], [-5.973, -9.888, -9.788], [-4.666, -3.76, -9.789], [-5.99, -11.78, -9.495], [-4.649, -5.652, -9.496], [-2.935, -11.778, -9.478], [-1.628, -5.65, -9.478], [-6.056, -1.418, -8.848], [-4.583, -7.546, -8.847], [-1.533, -7.543, -8.838], [-3.029, -1.415, -8.838], [-4.528, -11.628, -8.096], [-0.033, -5.501, -8.096], [-3.077, -5.505, -8.094], [-1.484, -11.634, -8.094], [-0.026, -7.392, -7.42], [-4.534, -1.264, -7.42], [-3.057, -7.395, -7.417], [-1.503, -1.267, -7.417], [-1.503, -3.172, -7.09], [-3.057, -9.3, -7.089], [-4.544, -3.169, -7.083], [-0.015, -9.297, -7.082], [-1.534, -10.287, -6.797], [-3.026, -4.159, -6.797], [-4.575, -10.291, -6.792], [-6.061, -4.163, -6.792], [-4.575, -7.047, -6.264], [-3.021, -0.914, -6.26], [-1.538, -7.041, -6.26], [0.016, -0.919, -6.265], [-4.56, -10.766, -5.024], [-3.036, -4.635, -5.027], [-1.522, -10.763, -5.027], [0.002, -4.638, -5.024], [-4.557, -7.505, -4.484], [-3.038, -1.377, -4.484], [-1.519, -7.505, -4.484], [0.0, -1.377, -4.484], [-4.557, -2.371, -4.196], [-3.038, -8.498, -4.196], [-1.519, -2.371, -4.196], [0.0, -8.498, -4.196], [-4.557, -4.28, -3.866], [-3.038, -10.408, -3.866], [-1.519, -4.28, -3.866], [0.0, -10.408, -3.866], [-4.557, -6.171, -3.178], [-3.038, -0.043, -3.178], [-1.519, -6.171, -3.178], [0.0, -0.043, -3.178], [-4.557, -10.242, -2.462], [-3.038, -4.115, -2.462], [-1.519, -10.242, -2.462], [0.0, -4.115, -2.462], [-4.557, -12.133, -1.775], [-3.038, -6.005, -1.775], [-1.519, -12.133, -1.775], [0.0, -6.005, -1.775], [-4.557, -1.787, -1.445], [-3.038, -7.915, -1.445], [-1.519, -1.787, -1.445], [0.0, -7.915, -1.445], [-4.557, -8.908, -1.156], [-3.038, -2.78, -1.156], [-1.519, -8.908, -1.156], [0.0, -2.78, -1.156], [-4.557, -5.652, -0.616], [-3.038, -11.78, -0.616], [-1.519, -5.652, -0.616], [0.0, -11.78, -0.616], [-4.557, -9.376, 0.616], [-3.038, -3.248, 0.616], [-1.519, -9.376, 0.616], [0.0, -3.248, 0.616], [-4.557, -6.119, 1.156], [-3.038, -12.247, 1.156], [-1.519, -6.119, 1.156], [0.0, -12.247, 1.156], [-4.557, -0.985, 1.445], [-3.038, -7.113, 1.445], [-1.519, -0.985, 1.445], [0.0, -7.113, 1.445], [-4.557, -2.894, 1.775], [-3.038, -9.022, 1.775], [-1.519, -2.894, 1.775], [0.0, -9.022, 1.775], [-4.557, -4.785, 2.462], [-3.038, -10.913, 2.462], [-1.519, -4.785, 2.462], [0.0, -10.913, 2.462], [-4.557, -8.857, 3.178], [-3.038, -2.729, 3.178], [-1.519, -8.857, 3.178], [0.0, -2.729, 3.178], [-4.557, -10.747, 3.866], [-3.038, -4.619, 3.866], [-1.519, -10.747, 3.866], [0.0, -4.619, 3.866], [-4.557, -0.401, 4.196], [-3.038, -6.529, 4.196], [-1.519, -0.401, 4.196], [0.0, -6.529, 4.196], [-4.557, -7.522, 4.484], [-3.038, -1.394, 4.484], [-1.519, -7.522, 4.484], [0.0, -1.394, 4.484], [-4.555, -4.265, 5.028], [-3.041, -10.392, 5.027], [-1.517, -4.262, 5.024], [-0.002, -10.389, 5.024], [-4.54, -7.984, 6.261], [-3.056, -1.857, 6.261], [-1.503, -7.979, 6.266], [-0.017, -1.851, 6.266], [-0.017, -10.862, 6.793], [-1.503, -4.734, 6.793], [-3.052, -10.867, 6.798], [-4.544, -4.739, 6.798], [-1.534, -11.857, 7.083], [-6.062, -5.729, 7.084], [-4.575, -11.853, 7.09], [-3.021, -5.725, 7.09], [-3.021, -7.631, 7.419], [-4.575, -1.503, 7.418], [-6.052, -7.634, 7.421], [-1.544, -1.506, 7.421], [-3.001, -9.52, 8.096], [-4.595, -3.392, 8.096], [-6.046, -9.525, 8.098], [-1.551, -3.397, 8.098], [-4.547, -7.482, 8.84], [-3.05, -1.355, 8.84], [-1.496, -7.478, 8.85], [-0.023, -1.351, 8.85], [-4.452, -9.375, 9.481], [-3.145, -3.248, 9.48], [-0.09, -3.245, 9.498], [-1.43, -9.373, 9.498], [-0.107, -5.137, 9.791], [-1.413, -11.265, 9.79], [-3.179, -5.146, 9.802], [-4.418, -11.274, 9.802], [-5.963, 0.011, 10.137], [-1.634, -6.117, 10.138], [-4.691, -6.158, 10.204], [-2.906, -0.03, 10.203], [-4.683, -2.955, 10.694], [-1.65, -2.996, 10.696], [-2.914, -9.083, 10.694], [-5.947, -9.122, 10.696], [-1.772, -3.56, 12.446], [-5.834, -9.694, 12.445], [-4.592, -2.62, 12.518], [-3.006, -8.753, 12.519], [-5.591, -0.151, 12.578], [-2.012, -6.282, 12.578], [-4.815, -6.79, 12.599], [-2.782, -0.658, 12.6], [-3.682, -4.691, 13.911], [-3.918, -10.819, 13.912], [-0.706, -7.948, 14.0], [-0.816, -1.82, 14.001], [-2.378, -0.175, 15.374], [-5.223, -6.302, 15.374], [-5.291, -3.301, 15.413], [-2.308, -9.427, 15.413], [-2.209, -6.32, 15.452], [-5.39, -0.191, 15.452], [-2.268, -3.245, 15.633], [-5.332, -9.374, 15.632], [-3.732, -7.814, 16.965], [-0.672, -4.829, 16.952], [-3.87, -1.687, 16.965], [-0.853, -10.957, 16.952], [-5.256, -6.322, 18.478], [-5.325, -3.249, 18.496], [-2.276, -3.268, 18.46], [-2.347, -0.194, 18.478], [-5.41, -0.194, 18.477], [-5.326, -9.395, 18.459], [-2.276, -9.377, 18.495], [-2.192, -6.321, 18.478], [-0.673, -7.816, 20.003], [-3.732, -4.83, 19.991], [-0.853, -1.687, 20.002], [-3.871, -10.958, 19.99]]}}, {"contact_face": "(110)", "contact_strains_percent": [5.7, 0.5], "area_angstrom2": 55.9, "formula": "Au15Ga75O72", "electron_barrier_eV": 1.03, "hole_barrier_eV": 3.16, "interface_energy_J_per_m2": 1.06, "k_mesh": [4, 4, 1], "largest_force_eV_per_angstrom": 0.116, "relaxation_settled": true, "thickest_mixed_layer_angstrom": 0.0, "contact_atoms": 42, "contact_atoms_over_3.6_angstrom_from_the_semiconductors": 30, "structure_from_the_learned_potential": {"lattice_angstrom": [[4.557, 6.128, 0.0], [-4.557, 6.128, 0.0], [1.337, 1.706, 37.351]], "species": ["Ga", "Ga", "Ga", "Au", "Ga", "Au", "Au", "Au", "Au", "Ga", "Ga", "Ga", "O", "O", "O", "Ga", "Ga", "Ga", "O", "O", "O", "Ga", "Ga", "Ga", "O", "O", "O", "O", "O", "O", "Ga", "Ga", "Ga", "O", "O", "O", "Ga", "Ga", "Ga", "O", "O", "O", "O", "O", "O", "Ga", "Ga", "Ga", "O", "O", "O", "Ga", "Ga", "Ga", "O", "O", "O", "O", "O", "O", "Ga", "Ga", "Ga", "O", "O", "O", "Ga", "Ga", "Ga", "O", "O", "O", "O", "O", "O", "Ga", "Ga", "Ga", "O", "O", "O", "Ga", "Ga", "Ga", "O", "O", "O", "O", "O", "O", "Ga", "Ga", "Ga", "O", "O", "O", "Ga", "Ga", "Ga", "O", "O", "O", "O", "O", "O", "Ga", "Ga", "Ga", "O", "O", "O", "Ga", "Ga", "Ga", "O", "O", "O", "O", "O", "O", "Ga", "Ga", "Ga", "O", "O", "O", "Ga", "Ga", "Ga", "O", "O", "O", "Ga", "Ga", "Ga", "Ga", "Au", "Au", "Au", "Au", "Ga", "Ga", "Ga", "Ga", "Ga", "Ga", "Au", "Au", "Ga", "Ga", "Ga", "Ga", "Au", "Au", "Ga", "Ga", "Ga", "Ga", "Au", "Au", "Ga", "Ga"], "cartesian_positions_angstrom": [[-0.607, 8.406, -14.693], [-0.548, 5.592, -14.586], [4.138, 5.519, -14.602], [-2.844, 7.065, -14.533], [-0.582, 2.326, -14.362], [1.792, 6.906, -14.235], [1.562, 3.076, -12.71], [-0.154, 9.885, -12.663], [-0.984, 4.132, -12.554], [-2.962, 5.597, -12.353], [2.54, 5.418, -12.239], [0.679, 7.6, -12.017], [0.054, 6.396, -10.746], [-3.041, 6.347, -10.676], [2.979, 6.252, -10.657], [-1.489, 3.403, -10.241], [1.492, 3.322, -10.184], [-0.033, 9.571, -10.167], [1.516, 8.474, -10.036], [-0.031, 2.352, -9.773], [-1.515, 8.523, -9.758], [-1.505, 6.617, -9.511], [-0.011, 0.469, -9.506], [1.516, 6.571, -9.406], [-1.511, 4.716, -8.878], [1.489, 4.669, -8.853], [0.001, 10.849, -8.833], [-3.034, 6.749, -8.106], [0.006, 6.751, -8.107], [3.023, 6.741, -8.097], [-3.031, 4.866, -7.424], [-0.007, 4.828, -7.423], [3.035, 4.841, -7.394], [1.519, 9.064, -7.19], [-0.001, 2.937, -7.087], [-1.52, 9.075, -7.081], [-3.038, 8.075, -6.791], [3.033, 8.089, -6.79], [0.002, 8.092, -6.791], [-1.518, 5.199, -6.275], [0.005, 11.335, -6.269], [1.511, 5.21, -6.272], [3.032, 7.608, -5.033], [0.005, 7.61, -5.035], [-3.038, 7.599, -5.028], [-1.519, 4.751, -4.484], [0.0, 10.878, -4.484], [1.519, 4.751, -4.484], [-1.519, 9.885, -4.196], [0.0, 3.757, -4.196], [1.519, 9.885, -4.196], [-1.519, 7.976, -3.866], [0.0, 1.848, -3.866], [1.519, 7.976, -3.866], [-1.519, 6.085, -3.178], [0.0, 12.213, -3.178], [1.519, 6.085, -3.178], [3.038, 8.141, -2.462], [0.0, 8.141, -2.462], [-3.038, 8.141, -2.462], [3.038, 6.251, -1.775], [0.0, 6.251, -1.775], [-3.038, 6.251, -1.775], [3.038, 4.341, -1.445], [0.0, 4.341, -1.445], [-3.038, 4.341, -1.445], [-1.519, 3.348, -1.156], [0.0, 9.476, -1.156], [1.519, 3.348, -1.156], [-1.519, 6.604, -0.616], [0.0, 0.476, -0.616], [1.519, 6.604, -0.616], [-1.519, 2.88, 0.616], [0.0, 9.008, 0.616], [1.519, 2.88, 0.616], [-1.519, 6.136, 1.156], [0.0, 0.008, 1.156], [1.519, 6.136, 1.156], [3.038, 5.143, 1.445], [0.0, 5.143, 1.445], [-3.038, 5.143, 1.445], [-1.519, 9.361, 1.775], [0.0, 3.233, 1.775], [1.519, 9.361, 1.775], [-1.519, 7.471, 2.462], [0.0, 1.343, 2.462], [1.519, 7.471, 2.462], [-1.519, 3.399, 3.178], [0.0, 9.527, 3.178], [1.519, 3.399, 3.178], [3.038, 7.636, 3.866], [0.0, 7.636, 3.866], [-3.038, 7.636, 3.866], [3.038, 5.727, 4.196], [0.0, 5.727, 4.196], [-3.038, 5.727, 4.196], [-1.519, 4.734, 4.484], [0.0, 10.861, 4.484], [1.519, 4.734, 4.484], [-1.518, 8.012, 5.027], [-0.002, 1.878, 5.032], [1.521, 8.008, 5.031], [-1.523, 4.272, 6.269], [0.0, 10.411, 6.276], [1.524, 4.275, 6.269], [1.522, 7.522, 6.788], [0.0, 1.394, 6.792], [-1.517, 7.538, 6.789], [0.0, 6.538, 7.085], [-3.035, 6.546, 7.099], [3.039, 6.539, 7.132], [0.001, 4.638, 7.395], [-3.043, 4.648, 7.417], [3.042, 4.626, 7.428], [1.524, 8.864, 8.101], [-0.004, 2.742, 8.1], [-1.517, 8.865, 8.102], [-1.537, 4.799, 8.839], [1.52, 4.771, 8.849], [0.012, 10.899, 8.888], [-1.519, 2.884, 9.427], [0.011, 9.003, 9.489], [1.496, 2.89, 9.504], [0.018, 7.104, 9.78], [-3.056, 7.125, 9.811], [3.054, 7.119, 9.87], [-1.515, 6.142, 10.136], [1.525, 6.093, 10.165], [0.013, 12.228, 10.242], [-1.524, 9.239, 10.664], [-0.06, 3.219, 10.685], [1.552, 9.258, 10.732], [-0.467, 4.256, 12.168], [2.0, 8.221, 12.178], [-1.444, 9.989, 12.322], [-1.958, 6.572, 12.652], [1.487, 5.804, 12.667], [0.222, 11.812, 12.709], [-1.405, 2.956, 14.273], [-1.45, 8.445, 14.405], [1.04, 4.065, 14.589], [0.732, 10.122, 14.581], [0.618, 1.245, 14.576], [0.852, 7.246, 14.693], [-1.464, 10.2, 16.559], [-1.493, 4.198, 16.603], [-3.86, 5.666, 16.608], [0.849, 5.602, 16.72], [3.035, 7.238, 16.552], [-1.519, 7.018, 16.622], [-3.78, 7.298, 18.654], [0.801, 7.262, 18.736], [-1.477, 8.662, 18.667], [-1.501, 2.608, 18.724], [0.798, 3.978, 18.737], [0.775, 10.123, 18.644], [-1.508, 10.347, 20.695], [-1.469, 4.104, 20.903], [-3.749, 5.647, 20.655], [0.779, 5.602, 20.79], [3.076, 7.139, 20.836], [-1.467, 7.093, 20.767]]}, "structure_relaxed_in_r2scan": {"lattice_angstrom": [[4.557, 6.128, 0.0], [-4.557, 6.128, 0.0], [1.299, 1.676, 37.36]], "species": ["Ga", "Ga", "Ga", "Au", "Ga", "Au", "Au", "Au", "Au", "Ga", "Ga", "Ga", "O", "O", "O", "Ga", "Ga", "Ga", "O", "O", "O", "Ga", "Ga", "Ga", "O", "O", "O", "O", "O", "O", "Ga", "Ga", "Ga", "O", "O", "O", "Ga", "Ga", "Ga", "O", "O", "O", "O", "O", "O", "Ga", "Ga", "Ga", "O", "O", "O", "Ga", "Ga", "Ga", "O", "O", "O", "O", "O", "O", "Ga", "Ga", "Ga", "O", "O", "O", "Ga", "Ga", "Ga", "O", "O", "O", "O", "O", "O", "Ga", "Ga", "Ga", "O", "O", "O", "Ga", "Ga", "Ga", "O", "O", "O", "O", "O", "O", "Ga", "Ga", "Ga", "O", "O", "O", "Ga", "Ga", "Ga", "O", "O", "O", "O", "O", "O", "Ga", "Ga", "Ga", "O", "O", "O", "Ga", "Ga", "Ga", "O", "O", "O", "O", "O", "O", "Ga", "Ga", "Ga", "O", "O", "O", "Ga", "Ga", "Ga", "O", "O", "O", "Ga", "Ga", "Ga", "Ga", "Au", "Au", "Au", "Au", "Ga", "Ga", "Ga", "Ga", "Ga", "Ga", "Au", "Au", "Ga", "Ga", "Ga", "Ga", "Au", "Au", "Ga", "Ga", "Ga", "Ga", "Au", "Au", "Ga", "Ga"], "cartesian_positions_angstrom": [[-0.576, 8.336, -14.714], [-0.54, 5.643, -14.621], [4.17, 5.525, -14.584], [-2.822, 7.048, -14.486], [-0.524, 2.301, -14.331], [1.85, 6.848, -14.265], [1.545, 3.109, -12.703], [-0.211, 9.825, -12.66], [-0.974, 4.166, -12.574], [-3.011, 5.498, -12.312], [2.568, 5.452, -12.225], [0.576, 7.502, -12.116], [0.045, 6.407, -10.702], [-3.054, 6.347, -10.671], [2.991, 6.261, -10.62], [-1.494, 3.415, -10.262], [1.491, 3.337, -10.185], [-0.014, 9.541, -10.163], [1.539, 8.505, -9.933], [-0.028, 2.37, -9.775], [-1.525, 8.528, -9.757], [-1.516, 6.617, -9.521], [-0.012, 0.481, -9.509], [1.521, 6.609, -9.404], [-1.509, 4.725, -8.853], [1.492, 4.684, -8.836], [0.0, 10.843, -8.816], [-3.039, 6.759, -8.096], [0.008, 6.764, -8.086], [3.025, 6.751, -8.073], [-3.032, 4.875, -7.434], [-0.008, 4.848, -7.434], [3.036, 4.854, -7.409], [1.519, 9.084, -7.122], [-0.001, 2.954, -7.059], [-1.521, 9.088, -7.053], [-3.04, 8.087, -6.795], [3.036, 8.102, -6.79], [0.0, 8.102, -6.789], [-1.52, 5.208, -6.261], [0.004, 11.34, -6.257], [1.513, 5.21, -6.26], [3.034, 7.625, -5.019], [0.003, 7.625, -5.02], [-3.038, 7.618, -5.018], [-1.519, 4.751, -4.484], [0.0, 10.878, -4.484], [1.519, 4.751, -4.484], [-1.519, 9.885, -4.196], [0.0, 3.757, -4.196], [1.519, 9.885, -4.196], [-1.519, 7.976, -3.866], [0.0, 1.848, -3.866], [1.519, 7.976, -3.866], [-1.519, 6.085, -3.178], [0.0, 12.213, -3.178], [1.519, 6.085, -3.178], [3.038, 8.141, -2.462], [0.0, 8.141, -2.462], [-3.038, 8.141, -2.462], [3.038, 6.251, -1.775], [0.0, 6.251, -1.775], [-3.038, 6.251, -1.775], [3.038, 4.341, -1.445], [0.0, 4.341, -1.445], [-3.038, 4.341, -1.445], [-1.519, 3.348, -1.156], [0.0, 9.476, -1.156], [1.519, 3.348, -1.156], [-1.519, 6.604, -0.616], [0.0, 0.476, -0.616], [1.519, 6.604, -0.616], [-1.519, 2.88, 0.616], [0.0, 9.008, 0.616], [1.519, 2.88, 0.616], [-1.519, 6.136, 1.156], [0.0, 0.008, 1.156], [1.519, 6.136, 1.156], [3.038, 5.143, 1.445], [0.0, 5.143, 1.445], [-3.038, 5.143, 1.445], [-1.519, 9.361, 1.775], [0.0, 3.233, 1.775], [1.519, 9.361, 1.775], [-1.519, 7.471, 2.462], [0.0, 1.343, 2.462], [1.519, 7.471, 2.462], [-1.519, 3.399, 3.178], [0.0, 9.527, 3.178], [1.519, 3.399, 3.178], [3.038, 7.636, 3.866], [0.0, 7.636, 3.866], [-3.038, 7.636, 3.866], [3.038, 5.727, 4.196], [0.0, 5.727, 4.196], [-3.038, 5.727, 4.196], [-1.519, 4.734, 4.484], [0.0, 10.861, 4.484], [1.519, 4.734, 4.484], [-1.52, 7.998, 5.018], [-0.004, 1.863, 5.019], [1.52, 7.992, 5.02], [-1.531, 4.276, 6.26], [-0.007, 10.409, 6.263], [1.519, 4.275, 6.258], [1.511, 7.517, 6.79], [-0.006, 1.388, 6.79], [-1.526, 7.534, 6.794], [-0.011, 6.53, 7.055], [-3.042, 6.535, 7.063], [3.031, 6.534, 7.105], [-0.008, 4.631, 7.406], [-3.053, 4.638, 7.429], [3.036, 4.624, 7.434], [1.514, 8.857, 8.087], [-0.024, 2.738, 8.073], [-1.532, 8.867, 8.096], [-1.551, 4.791, 8.837], [1.5, 4.781, 8.822], [0.0, 10.903, 8.857], [-1.537, 2.862, 9.416], [-0.014, 9.021, 9.518], [1.501, 2.891, 9.495], [-0.028, 7.111, 9.741], [-3.081, 7.13, 9.763], [3.03, 7.097, 9.883], [-1.56, 6.154, 10.144], [1.478, 6.097, 10.168], [-0.0, 12.224, 10.26], [-1.549, 9.296, 10.681], [-0.052, 3.184, 10.628], [1.538, 9.229, 10.708], [-0.407, 3.911, 12.268], [1.96, 8.203, 12.208], [-1.475, 10.208, 12.299], [-1.659, 6.635, 12.719], [1.164, 5.839, 12.655], [0.538, 11.665, 12.64], [-1.296, 2.732, 14.376], [-1.4, 8.625, 14.398], [1.042, 4.088, 14.674], [0.888, 10.087, 14.653], [0.818, 1.156, 14.542], [0.853, 7.329, 14.759], [-1.462, 10.245, 16.63], [-1.447, 4.206, 16.598], [-3.814, 5.64, 16.648], [0.849, 5.673, 16.782], [3.114, 7.182, 16.565], [-1.527, 7.088, 16.612], [-3.787, 7.301, 18.696], [0.784, 7.314, 18.823], [-1.516, 8.672, 18.692], [-1.495, 2.582, 18.735], [0.782, 3.942, 18.745], [0.786, 10.058, 18.652], [-1.478, 10.322, 20.739], [-1.436, 4.062, 20.965], [-3.677, 5.593, 20.671], [0.783, 5.567, 20.813], [3.124, 7.069, 20.851], [-1.46, 7.075, 20.764]]}}, {"contact_face": "(110)", "contact_strains_percent": [-0.4, -5.3], "area_angstrom2": 74.5, "formula": "Au18Ga99O100", "electron_barrier_eV": 0.81, "hole_barrier_eV": 3.38, "interface_energy_J_per_m2": 1.12, "rough_electron_barriers_at_the_semiconductors_upper_and_lower_faces_from_the_field_in_its_middle_eV": [0.43, 1.19], "k_mesh": [4, 2, 1], "largest_force_eV_per_angstrom": 0.094, "relaxation_settled": true, "thickest_mixed_layer_angstrom": 0.0, "contact_atoms": 53, "contact_atoms_over_3.6_angstrom_from_the_semiconductors": 35, "structure_from_the_learned_potential": {"lattice_angstrom": [[-6.077, 0.0, 0.0], [0.0, -12.256, 0.0], [0.102, 1.49, 36.918]], "species": ["Ga", "Ga", "Ga", "Ga", "Ga", "Au", "Au", "Ga", "Au", "Au", "Au", "Au", "Ga", "Au", "Ga", "Ga", "Ga", "Ga", "O", "O", "O", "O", "Ga", "Ga", "Ga", "Ga", "O", "O", "O", "O", "Ga", "Ga", "Ga", "Ga", "O", "O", "O", "O", "O", "O", "O", "O", "Ga", "Ga", "Ga", "Ga", "O", "O", "O", "O", "Ga", "Ga", "Ga", "Ga", "O", "O", "O", "O", "O", "O", "O", "O", "Ga", "Ga", "Ga", "Ga", "O", "O", "O", "O", "Ga", "Ga", "Ga", "Ga", "O", "O", "O", "O", "O", "O", "O", "O", "Ga", "Ga", "Ga", "Ga", "O", "O", "O", "O", "Ga", "Ga", "Ga", "Ga", "O", "O", "O", "O", "O", "O", "O", "O", "Ga", "Ga", "Ga", "Ga", "O", "O", "O", "O", "Ga", "Ga", "Ga", "Ga", "O", "O", "O", "O", "O", "O", "O", "O", "Ga", "Ga", "Ga", "Ga", "O", "O", "O", "O", "Ga", "Ga", "Ga", "Ga", "O", "O", "O", "O", "O", "O", "O", "O", "Ga", "Ga", "Ga", "Ga", "O", "O", "O", "O", "Ga", "Ga", "Ga", "Ga", "O", "O", "O", "O", "O", "O", "O", "O", "Ga", "Ga", "Ga", "Ga", "O", "O", "O", "O", "Ga", "Ga", "Ga", "Ga", "O", "O", "O", "O", "O", "O", "O", "O", "Ga", "Ga", "Ga", "Ga", "Ga", "Ga", "Au", "Au", "Au", "Au", "Au", "Ga", "Ga", "Ga", "Ga", "Ga", "Ga", "Au", "Au", "Au", "Ga", "Ga", "Ga", "Ga", "Ga", "Ga", "Au", "Au", "Au", "Ga", "Ga", "Ga", "Ga", "Ga", "Ga"], "cartesian_positions_angstrom": [[-1.726, -10.533, -14.721], [-4.819, -2.558, -14.922], [-4.705, -10.619, -14.644], [-1.452, -2.584, -14.902], [-1.546, -6.526, -14.935], [-3.171, -4.525, -14.946], [-3.294, -8.495, -14.815], [-4.919, -6.41, -14.648], [-3.145, -0.456, -14.427], [-0.22, -10.314, -12.714], [-0.02, -2.669, -12.646], [-1.479, -7.784, -12.651], [-4.648, -8.113, -12.602], [-3.07, -2.75, -12.596], [-4.82, -0.387, -12.434], [-2.848, -5.412, -12.412], [-6.076, -5.277, -12.394], [-1.49, -0.521, -12.405], [-4.568, -12.135, -10.688], [-3.05, -5.877, -10.645], [-6.047, -5.893, -10.64], [-1.554, -12.143, -10.682], [-1.527, -8.803, -10.317], [-4.545, -8.85, -10.205], [-6.072, -2.793, -10.135], [-3.037, -2.799, -10.123], [-3.024, -9.869, -9.965], [-0.013, -9.889, -9.986], [-1.512, -3.758, -9.693], [-4.559, -3.742, -9.671], [-3.053, -11.769, -9.515], [-0.015, -11.79, -9.491], [-4.554, -5.641, -9.433], [-1.507, -5.657, -9.433], [-1.518, -7.561, -8.876], [-0.007, -1.425, -8.839], [-4.552, -7.559, -8.85], [-3.043, -1.423, -8.84], [-4.56, -11.616, -8.142], [-1.523, -11.621, -8.138], [-3.036, -5.526, -8.06], [-6.075, -5.524, -8.054], [-1.525, -1.274, -7.418], [-4.558, -1.277, -7.421], [-3.036, -7.426, -7.416], [-6.077, -7.424, -7.416], [-3.039, -9.333, -7.146], [0.002, -9.335, -7.159], [-1.522, -3.169, -7.045], [-4.558, -3.169, -7.036], [-1.519, -10.303, -6.804], [-4.557, -10.306, -6.797], [-3.04, -4.17, -6.772], [-0.002, -4.165, -6.771], [-4.557, -7.081, -6.271], [-3.041, -0.885, -6.267], [-1.518, -7.084, -6.274], [-0.001, -0.887, -6.268], [-4.558, -10.769, -5.034], [-3.038, -4.667, -5.016], [-1.519, -10.765, -5.037], [-0.001, -4.666, -5.016], [-4.557, -7.505, -4.484], [-3.038, -1.377, -4.484], [-1.519, -7.505, -4.484], [0.0, -1.377, -4.484], [-4.557, -2.371, -4.196], [-3.038, -8.498, -4.196], [-1.519, -2.371, -4.196], [0.0, -8.498, -4.196], [-4.557, -4.28, -3.866], [-3.038, -10.408, -3.866], [-1.519, -4.28, -3.866], [0.0, -10.408, -3.866], [-4.557, -6.171, -3.178], [-3.038, -0.043, -3.178], [-1.519, -6.171, -3.178], [0.0, -0.043, -3.178], [-4.557, -10.242, -2.462], [-3.038, -4.115, -2.462], [-1.519, -10.242, -2.462], [0.0, -4.115, -2.462], [-4.557, -12.133, -1.775], [-3.038, -6.005, -1.775], [-1.519, -12.133, -1.775], [0.0, -6.005, -1.775], [-4.557, -1.787, -1.445], [-3.038, -7.915, -1.445], [-1.519, -1.787, -1.445], [0.0, -7.915, -1.445], [-4.557, -8.908, -1.156], [-3.038, -2.78, -1.156], [-1.519, -8.908, -1.156], [0.0, -2.78, -1.156], [-4.557, -5.652, -0.616], [-3.038, -11.78, -0.616], [-1.519, -5.652, -0.616], [0.0, -11.78, -0.616], [-4.557, -9.376, 0.616], [-3.038, -3.248, 0.616], [-1.519, -9.376, 0.616], [0.0, -3.248, 0.616], [-4.557, -6.119, 1.156], [-3.038, -12.247, 1.156], [-1.519, -6.119, 1.156], [0.0, -12.247, 1.156], [-4.557, -0.985, 1.445], [-3.038, -7.113, 1.445], [-1.519, -0.985, 1.445], [0.0, -7.113, 1.445], [-4.557, -2.894, 1.775], [-3.038, -9.022, 1.775], [-1.519, -2.894, 1.775], [0.0, -9.022, 1.775], [-4.557, -4.785, 2.462], [-3.038, -10.913, 2.462], [-1.519, -4.785, 2.462], [0.0, -10.913, 2.462], [-4.557, -8.857, 3.178], [-3.038, -2.729, 3.178], [-1.519, -8.857, 3.178], [0.0, -2.729, 3.178], [-4.557, -10.747, 3.866], [-3.038, -4.619, 3.866], [-1.519, -10.747, 3.866], [0.0, -4.619, 3.866], [-4.557, -0.401, 4.196], [-3.038, -6.529, 4.196], [-1.519, -0.401, 4.196], [0.0, -6.529, 4.196], [-4.557, -7.522, 4.484], [-3.038, -1.394, 4.484], [-1.519, -7.522, 4.484], [0.0, -1.394, 4.484], [-4.557, -4.257, 5.038], [-3.038, -10.37, 5.033], [-1.519, -4.257, 5.038], [0.0, -10.375, 5.041], [-4.558, -7.976, 6.275], [-3.038, -1.85, 6.268], [-1.519, -7.976, 6.275], [-0.0, -1.843, 6.276], [-3.036, -10.838, 6.788], [-4.554, -4.716, 6.795], [-1.518, -4.716, 6.795], [-6.075, -10.844, 6.8], [-1.52, -11.812, 7.156], [-4.553, -11.813, 7.157], [-3.037, -5.697, 7.17], [-6.075, -5.693, 7.168], [-6.076, -7.609, 7.408], [-3.038, -7.616, 7.412], [-4.556, -1.481, 7.416], [-1.521, -1.481, 7.416], [-4.556, -3.403, 8.126], [-3.038, -9.523, 8.129], [-1.521, -3.403, 8.126], [0.0, -9.514, 8.137], [-3.038, -1.296, 8.799], [-6.077, -1.295, 8.829], [-1.512, -7.437, 8.828], [-4.564, -7.437, 8.828], [-4.568, -9.343, 9.508], [-1.507, -9.343, 9.508], [-0.001, -3.208, 9.509], [-3.04, -3.215, 9.515], [-4.582, -11.223, 10.01], [-1.495, -11.222, 10.008], [-3.038, -5.142, 10.055], [-6.076, -5.128, 10.059], [-3.038, -12.202, 10.078], [-1.514, -6.134, 10.133], [-4.563, -6.134, 10.133], [-0.0, -0.015, 10.189], [-3.038, -8.919, 10.615], [-4.565, -2.865, 10.624], [-1.514, -2.867, 10.625], [-6.076, -8.927, 10.678], [-3.041, -0.697, 11.767], [-0.004, -0.865, 11.901], [-1.504, -6.847, 11.952], [-4.572, -6.846, 11.954], [-4.491, -1.878, 12.197], [-1.593, -1.879, 12.197], [-3.038, -8.149, 12.268], [0.001, -8.18, 12.348], [-1.698, -5.517, 13.496], [-4.384, -5.522, 13.498], [-3.044, -3.362, 13.61], [-3.061, -9.516, 14.276], [-0.021, -9.166, 14.654], [0.0, -5.309, 15.399], [-0.011, -0.861, 15.653], [-1.606, -11.136, 15.582], [-4.517, -11.118, 15.609], [-1.701, -7.39, 15.487], [-4.415, -7.399, 15.517], [-1.407, -2.984, 15.483], [-4.676, -2.975, 15.488], [-3.044, -11.08, 17.923], [-3.037, -3.095, 17.573], [-3.028, -7.24, 17.752], [-4.618, -5.159, 17.615], [-4.785, -9.187, 17.775], [-4.505, -0.942, 17.713], [-1.298, -9.19, 17.751], [-1.588, -0.937, 17.716], [-1.459, -5.159, 17.607], [-6.086, -0.928, 19.749], [-6.069, -5.087, 19.813], [-6.1, -9.165, 20.14], [-1.629, -7.117, 19.957], [-1.645, -11.183, 20.18], [-1.584, -3.04, 19.8], [-4.457, -11.168, 20.17], [-4.508, -3.04, 19.792], [-4.524, -7.127, 19.892]]}, "structure_relaxed_in_r2scan": {"lattice_angstrom": [[-6.077, 0.0, 0.0], [0.0, -12.256, 0.0], [0.19, 1.348, 36.895]], "species": ["Ga", "Ga", "Ga", "Ga", "Ga", "Au", "Au", "Ga", "Au", "Au", "Au", "Au", "Ga", "Au", "Ga", "Ga", "Ga", "Ga", "O", "O", "O", "O", "Ga", "Ga", "Ga", "Ga", "O", "O", "O", "O", "Ga", "Ga", "Ga", "Ga", "O", "O", "O", "O", "O", "O", "O", "O", "Ga", "Ga", "Ga", "Ga", "O", "O", "O", "O", "Ga", "Ga", "Ga", "Ga", "O", "O", "O", "O", "O", "O", "O", "O", "Ga", "Ga", "Ga", "Ga", "O", "O", "O", "O", "Ga", "Ga", "Ga", "Ga", "O", "O", "O", "O", "O", "O", "O", "O", "Ga", "Ga", "Ga", "Ga", "O", "O", "O", "O", "Ga", "Ga", "Ga", "Ga", "O", "O", "O", "O", "O", "O", "O", "O", "Ga", "Ga", "Ga", "Ga", "O", "O", "O", "O", "Ga", "Ga", "Ga", "Ga", "O", "O", "O", "O", "O", "O", "O", "O", "Ga", "Ga", "Ga", "Ga", "O", "O", "O", "O", "Ga", "Ga", "Ga", "Ga", "O", "O", "O", "O", "O", "O", "O", "O", "Ga", "Ga", "Ga", "Ga", "O", "O", "O", "O", "Ga", "Ga", "Ga", "Ga", "O", "O", "O", "O", "O", "O", "O", "O", "Ga", "Ga", "Ga", "Ga", "O", "O", "O", "O", "Ga", "Ga", "Ga", "Ga", "O", "O", "O", "O", "O", "O", "O", "O", "Ga", "Ga", "Ga", "Ga", "Ga", "Ga", "Au", "Au", "Au", "Au", "Au", "Ga", "Ga", "Ga", "Ga", "Ga", "Ga", "Au", "Au", "Au", "Ga", "Ga", "Ga", "Ga", "Ga", "Ga", "Au", "Au", "Au", "Ga", "Ga", "Ga", "Ga", "Ga", "Ga"], "cartesian_positions_angstrom": [[-1.783, -10.463, -14.925], [-4.877, -2.385, -14.962], [-4.73, -10.566, -14.929], [-1.493, -2.443, -14.917], [-1.667, -6.415, -14.714], [-3.251, -4.373, -14.867], [-3.354, -8.417, -14.827], [-4.902, -6.309, -14.509], [-3.165, -0.367, -14.406], [-0.191, -10.382, -12.955], [-0.041, -2.652, -12.639], [-1.568, -7.961, -12.602], [-4.837, -8.125, -12.604], [-3.102, -2.542, -12.554], [-4.853, -0.327, -12.422], [-2.664, -5.133, -12.381], [-6.122, -5.305, -12.432], [-1.439, -0.391, -12.404], [-4.573, -12.136, -10.657], [-3.019, -5.868, -10.707], [-6.032, -5.92, -10.658], [-1.553, -12.149, -10.634], [-1.506, -8.866, -10.26], [-4.531, -8.852, -10.229], [-6.063, -2.792, -10.128], [-3.03, -2.786, -10.109], [-3.026, -9.887, -9.928], [0.015, -9.886, -9.914], [-1.503, -3.764, -9.718], [-4.551, -3.753, -9.694], [-3.056, -11.78, -9.501], [-0.012, -11.779, -9.481], [-4.532, -5.656, -9.476], [-1.491, -5.672, -9.462], [-1.509, -7.566, -8.863], [-0.0, -1.433, -8.818], [-4.532, -7.556, -8.847], [-3.042, -1.432, -8.801], [-4.557, -11.622, -8.114], [-1.516, -11.622, -8.107], [-3.023, -5.519, -8.082], [-6.068, -5.524, -8.067], [-1.521, -1.267, -7.416], [-4.556, -1.272, -7.416], [-3.031, -7.414, -7.428], [-6.067, -7.41, -7.425], [-3.034, -9.318, -7.117], [0.006, -9.315, -7.118], [-1.518, -3.17, -7.044], [-4.556, -3.171, -7.034], [-1.514, -10.294, -6.798], [-4.552, -10.296, -6.798], [-3.036, -4.171, -6.786], [0.001, -4.17, -6.784], [-4.55, -7.069, -6.264], [-3.039, -0.894, -6.254], [-1.515, -7.074, -6.268], [0.001, -0.9, -6.258], [-4.557, -10.757, -5.025], [-3.037, -4.65, -5.016], [-1.518, -10.756, -5.024], [-0.0, -4.65, -5.014], [-4.557, -7.505, -4.484], [-3.038, -1.377, -4.484], [-1.519, -7.505, -4.484], [0.0, -1.377, -4.484], [-4.557, -2.371, -4.196], [-3.038, -8.498, -4.196], [-1.519, -2.371, -4.196], [0.0, -8.498, -4.196], [-4.557, -4.28, -3.866], [-3.038, -10.408, -3.866], [-1.519, -4.28, -3.866], [0.0, -10.408, -3.866], [-4.557, -6.171, -3.178], [-3.038, -0.043, -3.178], [-1.519, -6.171, -3.178], [0.0, -0.043, -3.178], [-4.557, -10.242, -2.462], [-3.038, -4.115, -2.462], [-1.519, -10.242, -2.462], [0.0, -4.115, -2.462], [-4.557, -12.133, -1.775], [-3.038, -6.005, -1.775], [-1.519, -12.133, -1.775], [0.0, -6.005, -1.775], [-4.557, -1.787, -1.445], [-3.038, -7.915, -1.445], [-1.519, -1.787, -1.445], [0.0, -7.915, -1.445], [-4.557, -8.908, -1.156], [-3.038, -2.78, -1.156], [-1.519, -8.908, -1.156], [0.0, -2.78, -1.156], [-4.557, -5.652, -0.616], [-3.038, -11.78, -0.616], [-1.519, -5.652, -0.616], [0.0, -11.78, -0.616], [-4.557, -9.376, 0.616], [-3.038, -3.248, 0.616], [-1.519, -9.376, 0.616], [0.0, -3.248, 0.616], [-4.557, -6.119, 1.156], [-3.038, -12.247, 1.156], [-1.519, -6.119, 1.156], [0.0, -12.247, 1.156], [-4.557, -0.985, 1.445], [-3.038, -7.113, 1.445], [-1.519, -0.985, 1.445], [0.0, -7.113, 1.445], [-4.557, -2.894, 1.775], [-3.038, -9.022, 1.775], [-1.519, -2.894, 1.775], [0.0, -9.022, 1.775], [-4.557, -4.785, 2.462], [-3.038, -10.913, 2.462], [-1.519, -4.785, 2.462], [0.0, -10.913, 2.462], [-4.557, -8.857, 3.178], [-3.038, -2.729, 3.178], [-1.519, -8.857, 3.178], [0.0, -2.729, 3.178], [-4.557, -10.747, 3.866], [-3.038, -4.619, 3.866], [-1.519, -10.747, 3.866], [0.0, -4.619, 3.866], [-4.557, -0.401, 4.196], [-3.038, -6.529, 4.196], [-1.519, -0.401, 4.196], [0.0, -6.529, 4.196], [-4.557, -7.522, 4.484], [-3.038, -1.394, 4.484], [-1.519, -7.522, 4.484], [0.0, -1.394, 4.484], [-4.557, -4.27, 5.027], [-3.039, -10.388, 5.023], [-1.52, -4.27, 5.028], [-0.0, -10.391, 5.032], [-4.56, -7.976, 6.266], [-3.04, -1.854, 6.259], [-1.519, -7.976, 6.266], [-0.002, -1.849, 6.264], [-3.04, -10.849, 6.79], [-4.556, -4.725, 6.797], [-1.523, -4.725, 6.798], [-6.078, -10.852, 6.804], [-1.522, -11.828, 7.122], [-4.558, -11.829, 7.122], [-3.04, -5.712, 7.133], [-6.078, -5.702, 7.132], [-6.078, -7.612, 7.419], [-3.04, -7.627, 7.424], [-4.558, -1.495, 7.425], [-1.523, -1.493, 7.425], [-4.558, -3.408, 8.113], [-3.04, -9.527, 8.108], [-1.523, -3.408, 8.117], [-0.002, -9.521, 8.13], [-3.041, -1.3, 8.786], [-6.082, -1.3, 8.81], [-1.508, -7.437, 8.816], [-4.574, -7.437, 8.816], [-4.576, -9.347, 9.514], [-1.505, -9.347, 9.514], [-0.007, -3.222, 9.517], [-3.043, -3.23, 9.522], [-4.584, -11.236, 9.98], [-1.502, -11.235, 9.98], [-3.042, -5.159, 10.016], [-6.081, -5.143, 10.027], [-3.043, -12.217, 10.096], [-1.517, -6.153, 10.165], [-4.568, -6.15, 10.161], [-0.006, -0.022, 10.186], [-3.04, -8.913, 10.571], [-4.568, -2.868, 10.606], [-1.522, -2.872, 10.617], [-6.078, -8.947, 10.686], [-3.049, -0.727, 11.766], [-0.01, -0.876, 11.875], [-1.508, -6.886, 11.946], [-4.572, -6.881, 11.945], [-4.507, -1.909, 12.213], [-1.594, -1.9, 12.217], [-3.034, -8.176, 12.253], [-0.001, -8.262, 12.412], [-1.698, -5.54, 13.547], [-4.393, -5.542, 13.514], [-3.058, -3.381, 13.628], [-3.11, -9.758, 14.07], [-0.011, -9.092, 14.822], [0.02, -5.177, 15.45], [-0.023, -0.831, 15.602], [-1.62, -11.113, 15.583], [-4.504, -11.112, 15.661], [-1.697, -7.268, 15.473], [-4.343, -7.297, 15.447], [-1.454, -2.958, 15.515], [-4.619, -2.945, 15.562], [-3.028, -11.087, 17.915], [-3.016, -3.127, 17.698], [-3.013, -7.192, 17.735], [-4.647, -5.155, 17.727], [-4.734, -9.162, 17.567], [-4.476, -0.96, 17.628], [-1.304, -9.181, 17.5], [-1.603, -0.956, 17.646], [-1.386, -5.154, 17.726], [-6.076, -0.946, 19.655], [-6.046, -5.104, 20.013], [-6.112, -9.215, 19.857], [-1.614, -7.126, 19.924], [-1.652, -11.237, 20.113], [-1.558, -3.048, 19.894], [-4.423, -11.222, 20.092], [-4.496, -3.04, 19.857], [-4.512, -7.164, 19.849]]}}], "notes_on_the_results": {"notes": ["the search could add or remove atoms at the chemical potentials given, as if from a reservoir, and the interface energy includes what that gained; had the two crystals been their only source, with pure elements left over, the same cells would give 1.18 J/m², or less if those elements reacted in turn", "the valence edge is the highest level on the k-mesh, without spin–orbit coupling, so the gap and the hole barrier may be a little over this method's converged values"]}, "run_times": ["structure search with the learned potential PET-MAD, 4 runs (162 to 224 atoms): 599 to 1,488 s each on 16 vCPUs (AMD EPYC).", "r²SCAN relaxation, 2 runs (162 to 217 atoms): 279 to 606 s each on 16 vCPUs (Intel Xeon).", "r²SCAN single point (162 atoms): 519 s on 16 vCPUs (AMD EPYC).", "r²SCAN single point (217 atoms): 199 s on 16 vCPUs (AMD EPYC).", "structure search with the learned potential PET-MAD (216 atoms): 1,698 s on 16 vCPUs (AMD EPYC).", "r²SCAN relaxation of a contact's cell (216 atoms): 259 s on 32 vCPUs (Intel Xeon).", "r²SCAN single point of a contact's cell (216 atoms): 85 s on 32 vCPUs (AMD EPYC).", "r²SCAN single point of the bulk semiconductor in the DFT code (10 atoms): 6 s on 16 vCPUs (AMD EPYC).", "r²SCAN single points of the bulk references in the DFT code, 5 runs (1 to 10 atoms): 4 to 8 s each on 8 vCPUs (AMD EPYC, Intel Xeon)."]}